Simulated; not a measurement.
{"formula": "PbCuAsS3", "space_group": "Pmn2_1", "property": "relaxed structure and ground state", "method": {"name": "rVV10", "program": "VASP 6.6.1", "in_general": "The crystal is relaxed with density functional theory in VASP, a plane-wave PAW code, using rVV10, a nonlocal van der Waals functional, with spin. DFT starts from a learned potential's guess (PET-MAD or PET-OMat) where that lies near the starting structure, and from the starting structure too where the guess goes far. A few collinear magnetic orders are tried wherever a moment survives, and the relaxation keeps the starting symmetry unless such an order lowers it. All this is at 0 K, for perfectly ordered crystals, without zero-point energy, spin–orbit coupling or a Hubbard U. VASP gives the energies, forces and stresses, and our own optimiser moves the atoms and the cell, with the stress corrected for the finite cutoff.", "caveats": ["Spin–orbit coupling, which is left out, may narrow or close this gap. In our tests on 186 insulators with lead, pooled over methods from PBE and r²SCAN to hybrids and G₀W₀, it took 0.3 eV off the gap in the median, and up to 1.4."]}, "structure": {"cell": {"a": 7.77, "b": 8.186, "c": 8.87}, "sites": [["Pb", "2a", 0, 0.0557, 0], ["Pb", "2a", 0, 0.4207, 0.3099], ["Cu", "4b", 0.2391, 0.2237, 0.7399], ["As", "2a", 0, 0.0038, 0.4683], ["As", "2a", 0, 0.5647, 0.8857], ["S", "2a", 0, 0.2514, 0.5928], ["S", "2a", 0, 0.721, 0.1071], ["S", "4b", 0.2246, 0.0589, 0.3019], ["S", "4b", 0.2289, 0.3935, 0.9524]], "relaxed_in": "rVV10", "starting_structure": "a measured one from the Crystallography Open Database", "before_relaxation": {"space_group": "Pmn2_1", "cell": {"a": 7.634, "b": 8.076, "c": 8.737}, "sites": [["Pb", "2a", 0, 0.0537, 0], ["Pb", "2a", 0, 0.421, 0.3134], ["Cu", "4b", 0.2411, 0.2257, 0.7348], ["As", "2a", 0, 0.0041, 0.4646], ["As", "2a", 0, 0.5632, 0.8809], ["S", "2a", 0, 0.2515, 0.5863], ["S", "2a", 0, 0.722, 0.0997], ["S", "4b", 0.2247, 0.0587, 0.3013], ["S", "4b", 0.2294, 0.3958, 0.9507]]}}, "values": {"volume_Å3_per_atom": 23.51, "density_g_per_cm3": 5.2, "formation_energy_eV_per_atom": -0.343, "band_gap_eV": 0.68, "least_direct_gap_eV": 0.69, "magnetic_order": "none"}, "measured": ["Measured at an unlisted temperature: a = 7.634 Å, b = 8.076 Å and c = 8.737 Å (Edenharter et al., Zeitschrift für Kristallographie 131, 397, 1970; COD 9008199). The relaxed volume is 4.7% larger. In the measured cell, the relaxed fractional coordinates put every atom within 0.06 Å of its measured place."], "notes_on_the_results": {"notes": ["Relaxed PbCuAsS₃: space group Pmn2_1, 24 atoms in the primitive cell, 23.51 Å³ per atom, 5.20 g/cm³", "Neighbours: Pb1 has 7 S at 2.90 to 3.31 Å and 2 Cu at 3.27 Å [1 more S at 3.95 Å]. Pb2 has 6 S (4 at 2.87 to 3.05 and 2 at 3.44 Å) [2 more S at 3.64 Å]. Cu has 4 S (1 at 2.28, 1 at 2.34 and 2 at 2.39 Å) and 1 Pb at 3.27 Å [CuS₄ tetrahedron, angles 101 to 113°]. As1 and As2 have 3 S at 2.31 to 2.34 Å [AsS₃ trigonal pyramid]. S1 has 2 Cu at 2.28 Å, 1 As at 2.31 Å and 1 Pb at 2.87 Å. S2 has 1 As at 2.34 Å, 2 Cu at 2.39 Å and 2 Pb at 2.90 and 3.05 Å. S3 has 1 As at 2.33 Å, 1 Cu at 2.39 Å (As–S–Cu 93°) and 3 Pb (1 at 2.92, 1 at 3.20 and 1 at 3.44 Å). S4 has 1 As at 2.34 Å, 1 Cu at 2.34 Å (As–S–Cu 100°) and 2 Pb at 2.89 and 3.31 Å. The shortest Pb–As distance is 3.69 Å and Cu–Cu 3.72 Å.", "Formation energy: −0.343 eV per atom, from fcc Pb (space group Fm-3m), fcc Cu (space group Fm-3m), grey As (space group R-3m) and orthorhombic S₈ (space group Fddd).", "Magnetism: no moments survive from a start with parallel spins.", "Band gap (rVV10): 0.68 eV, indirect, from Γ to a point near k = (0, 0.14, 0). At their nearest, the two edges' k-points lie 0.11 Å⁻¹ apart. The least direct gap is 0.69 eV, at a point near k = (0, 0.08, 0). Spin–orbit coupling, which is left out, may narrow or close this gap. In our tests on 186 insulators with lead, pooled over methods from PBE and r²SCAN to hybrids and G₀W₀, it took 0.3 eV off the gap in the median, and up to 1.4. Here k is in the reciprocal axes of the conventional cell."]}, "run_times": {"this_calculation": ["The learned potential PET-MAD, first guess at the structure, which DFT may not use (24 atoms): 19 s on 4 vCPUs (AMD EPYC).", "VASP, rVV10 single point, 3 runs (24 atoms): from 2.0 min (36 k-points) to 3.3 min (64 k-points) on 32 vCPUs, summing to 7.7 min.", "The learned potential PET-OMat, finite-difference Hessian to precondition DFT's relaxation (24 atoms): 11 s on 4 vCPUs (Intel Xeon).", "VASP, rVV10 relaxation (24 atoms, 3×3×3 k-mesh, 4 steps): 2.9 min on 32 vCPUs (AMD EPYC).", "VASP, rVV10 single point with band energies (24 atoms, 36 k-points, bands at 90 k-points): 12 min on 32 vCPUs (AMD EPYC).", "Together these used 12 vCPU-hours."]}}